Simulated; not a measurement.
{"formula": "Ba5Nb4O15", "space_group": "P-3m1", "property": "relaxed structure and ground state", "method": {"name": "r²SCAN+D4", "program": "dft", "in_general": "The crystal is relaxed with density functional theory in a plane-wave PAW code, using r²SCAN+D4, with spin. That is r²SCAN, a meta-GGA functional, with the D4 correction for dispersion forces. DFT starts from a learned potential's guess (PET-MAD or PET-OMat) where that lies near the starting structure, and from the starting structure too where the guess goes far. A few collinear magnetic orders are tried wherever a moment survives, and the relaxation keeps the starting symmetry unless such an order lowers it. All this is at 0 K, for perfectly ordered crystals, without zero-point energy, spin–orbit coupling or a Hubbard U. D4 adds an attraction between pairs of atoms, whose strength goes by their elements, their numbers of neighbours and their estimated charges, and a term for triples. For many elements the pairs' strength can change abruptly with the number of neighbours, which put steps of up to 40 meV per atom in the energies of their measured crystals as we scaled the cells. Such steps turned up with Be, Na, Mg, K, Ca, Cr, Mn, Fe, Co, Ni, Rb, Sr, Tc, Ru, Pd, In, Sn, Cs, Ba, Eu, Re, Os, Tl and Pb, though seldom with some of them. Smaller ones, of up to about 7 meV per atom, also turned up with some of the other elements, most often Mo and W."}, "notes": ["The dispersion term of r²SCAN+D4 can change abruptly with an atom's number of neighbours. As we scaled measured crystals' cells, this put steps of up to 10 meV per atom in the energies of some with Ba. We didn't check this crystal or its elements' references for such a step. One could make its cell and energy wrong."], "structure": {"cell": {"a": 5.799, "c": 11.787}, "sites": [["Ba", "1a", 0, 0, 0], ["Ba", "2d", "1/3", "2/3", 0.2087], ["Ba", "2d", "1/3", "2/3", 0.5708], ["Nb", "2c", 0, 0, 0.3172], ["Nb", "2d", "1/3", "2/3", 0.8948], ["O", "3e", 0.5, 0, 0], ["O", "6i", 0.1637, 0.8363, 0.3874], ["O", "6i", 0.1694, 0.8306, 0.8079]], "relaxed_in": "r²SCAN+D4", "starting_structure": "a measured one from the Crystallography Open Database", "before_relaxation": {"space_group": "P-3m1", "cell": {"a": 5.795, "c": 11.788}, "sites": [["Ba", "1a", 0, 0, 0], ["Ba", "2d", "1/3", "2/3", 0.2086], ["Ba", "2d", "1/3", "2/3", 0.5728], ["Nb", "2c", 0, 0, 0.3187], ["Nb", "2d", "1/3", "2/3", 0.8959], ["O", "3e", 0.5, 0, 0], ["O", "6i", 0.163, 0.837, 0.3858], ["O", "6i", 0.1707, 0.8293, 0.8065]]}}, "values": {"volume_Å3_per_atom": 14.3, "density_g_per_cm3": 6.28, "formation_energy_eV_per_atom": -3.259, "band_gap_eV": 3.22, "least_direct_gap_eV": 3.24, "magnetic_order": "none"}, "measured": ["Measured at 298 K: a = 5.795 Å and c = 11.788 Å (Hojamberdiev et al., Dalton Transactions, 2016; COD 7039788). The relaxed volume is 0.1% larger. In the measured cell, the relaxed fractional coordinates put every atom within 0.03 Å of its measured place."], "notes_on_the_results": {"notes": ["Relaxed Ba₅Nb₄O₁₅: space group P-3m1, 24 atoms in the primitive cell, 14.30 Å³ per atom, 6.28 g/cm³", "Neighbours: Ba1 and Ba2 have 12 O at 2.71 to 2.98 Å [BaO₁₂ cuboctahedron]. Ba3 has 12 O (3 at 2.75, 6 at 2.94 and 3 at 3.24 Å) [BaO₁₂ anticuboctahedron]. Nb1 has 6 O (3 at 1.84 and 3 at 2.25 Å) [NbO₆ octahedron, uneven bonds, angles 82 to 101°]. Nb2 has 6 O (3 at 1.94 and 3 at 2.08 Å) [NbO₆ octahedron, angles 88 to 95°]. O1 has 2 Nb at 2.08 Å (180° apart) and 4 Ba (2 at 2.90 and 2 at 2.98 Å). O2 has 1 Nb at 1.84 Å and 4 Ba (1 at 2.71, 1 at 2.75 and 2 at 2.94 Å). O3 has 2 Nb at 1.94 and 2.25 Å (171° apart) and 4 Ba (1 at 2.83, 2 at 2.91 and 1 at 3.24 Å). The shortest Ba–Nb distance is 3.56 Å and Ba–Ba 3.74 Å.", "Formation energy: −3.259 eV per atom, from bcc Ba (space group Im-3m), bcc Nb (space group Im-3m) and O₂ molecules.", "Magnetism: no moments survive from a start with parallel spins.", "Band gap (r²SCAN+D4): 3.22 eV, indirect, from A to Γ. At their nearest, the two edges' k-points lie 0.27 Å⁻¹ apart. The least direct gap is 3.24 eV, at Γ."]}, "run_times": {"this_calculation": ["r²SCAN+D4 single point (24 atoms, 36 k-points, spin-polarised): 33 s on 4 vCPUs (AMD EPYC).", "r²SCAN+D4 single point (24 atoms, 196 k-points): 7 s on 16 vCPUs (AMD EPYC).", "r²SCAN+D4 relaxation (24 atoms, 36 k-points, 8 steps): 17 s on 16 vCPUs (AMD EPYC).", "r²SCAN+D4 single point with band energies, 2 runs (24 atoms, 36 k-points): 6 s (bands at 24 k-points) and 9 s (bands at 46 k-points) on 16 vCPUs (AMD EPYC).", "Together these used 13 vCPU-minutes."]}}